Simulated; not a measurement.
{"film": "amorphous In–Zn oxide (In:Zn = 2:1)", "defect": "one added Cl", "series": "Added Cl atoms in amorphous In–Zn oxide (In:Zn = 2:1), from site to site", "method": "Plane-wave PAW DFT in our DFT code, at the one k-point (¼, ¼, ¼) and at the film's own fixed lattice. r²SCAN found the structures, with the middle of a smooth cutoff at 330 eV in the searches and then at 540 eV. HSE06, DD-PBE0 and HISS are single points at those structures, at 510 eV. DD-PBE0 has 1/ε∞ = 0.246 of exact exchange, by the film's calculated ε∞, and HISS is a double range-separated hybrid. An even number of electrons was relaxed without spin, and then tested for a lower magnetic state in r²SCAN, but not in the hybrids. \"HSE06, relaxed\" is no single point, but has each structure converged again in HSE06. At each charge DFT relaxed starting structures about the site. Where a first round of those gave a form of the wanted sort, with an even number of electrons, a learned potential proposed more. The lowest form of that sort was taken, which needn't be the lowest in the cell. Where hops were searched, it then settled, step by step, into any lower minimum that it reaches with its charge kept, either over less than 0.2 eV or, if that minimum is no hop away, by a way no higher than its lowest hop. The film wasn't annealed about it. Only the ion Cl⁻ was searched, between the film's atoms or in the place of an O that it pushes out. The first starts lay within about 3.5 Å of the chosen O, and were followed wherever they relaxed to. A formation energy has the Fermi level at the same method's conduction edge, counts Cl from ½Cl₂ at rest, and has Kumagai and Oba's correction for a charge's images. The edges are from a 2×2×2 mesh through Γ. Electrons that spread over more than a quarter of the atoms are the band's, and give no value. Atoms' charges and spins, lengths and harmonic wavenumbers are r²SCAN's, the last with all but the defect's own atoms held. A free energy adds the ideal gases, those atoms' modes and an O₂'s spin states, less the chosen O's three modes for each O of the film that those atoms include or replace, and no other change in the film's vibrations or edges. To see whether the glass itself had relaxed, each of r²SCAN's forms was undone and relaxed, which can miss a gain. A form one hop away wasn't, and may include one. It's the end of a hop that was recorded, and others may end lower. In, Ga and Zn count as bonded to O, F or N within 2.65, 2.35 and 2.5 Å, and to Cl within 0.35 more. Two anions are bonded within 2.1 Å, or 2.3 with Cl. A metal's count of O leaves out an added O₂. Its bond to O is broken or made if it passes that length by 0.15 Å on both sides. Coordinates are in Å from the middle of the defect's anions, or from the O that has most of a lone hole, as are a form's distances to the chosen site and to other forms. The film's change leaves out any atom that is added or taken out, with its bonds.", "film's_making": "The film is modelled by 8 cubic, periodic and stoichiometric cells of 168 atoms, with no surface and no hydrogen of their own. A learned potential cooled each from a melt, at 30 K/ps from 1,900 to 700 K, at no pressure. Most compositions were cooled more slowly, but those like this one then tend to crystallise. r²SCAN relaxed the cells to zero pressure, though a cube keeps a shear stress of about 1 GPa, and aged them: it put a vacancy (neutral, and +2) or a proton at each O, or a hydride beside each metal atom, relaxed, undid that and relaxed again, and kept any form that was over 0.04 eV lower with no O–O or metal–metal bond. A wider search can still find lower ones. A sputtered or ALD film isn't made so, and its structure may differ.", "known_errors": "At 30 sites of ten such defects in three compositions, r²SCAN's search was repeated with up to twice the starts and other random shakes. Of their 55 forms, 51 kept their energy within 0.05 eV. The other four differed by 0.3 to 0.5 eV (20 to 35% of r²SCAN's mean gap), two each way, so a search can miss a lower form. In cells four times as large, relaxed again in r²SCAN at the lower cutoff and with no new search, 55 formation energies moved by 0.13 eV, and 39 levels by 0.12 (root mean squares; both about 9% of that gap). Those of charged added O, of two holes and of two trapped electrons moved by up to 0.5. At the same structures, 16 r²SCAN levels differed in VASP by 0.04 eV, and 47 formation energies by 0.08 (root mean squares; 3 and 6% of that gap).", "lab_check": "No energy or level of this defect in an amorphous film was compared with a measurement, so those and their trends with composition are unchecked. In crystals, the enthalpies of making ZnCl₂, GaCl₃ and InCl₃ from their metals' oxides and Cl₂, with O₂ given off, were compared with measured ones, at 298 K and with r²SCAN's harmonic modes. HSE06's were 0.06 eV off for each Cl (a root mean square; 25% of these small enthalpies), within our bar of 0.2 eV, r²SCAN's 28%, DD-PBE0's 24% and HISS's 9%. HSE06's changes between metals were off by 12% of the measured changes, within our bar of 50%. None has dispersion, which would lower these open crystals, so errors may cancel there. HSE06's gap of amorphous InGaZnO₄ is 21% under measured ones, and DD-PBE0's and HISS's are 8 to 9% over.", "cell": {"atoms": "In48 Zn24 O96", "side_Å": 13.08, "film's_density_g/cm³": 6.48}, "site": "cell 8, site 105, an O that was chosen at random, apart from its cell's others", "cell's_gap_eV": {"r²SCAN": 0.83, "HSE06": 1.89, "DD-PBE0": 2.54, "HISS": 2.77, "HSE06, relaxed": 1.99}, "calculated_static_permittivity_in_the_correction": 14.2, "charges": [{"charge": "−1", "starting_structures": "45", "it_is": "a chloride ion", "its_anions": [{"atom": "Cl", "its_metals_(and_how_many_O_each_has)": "Zn at 2.61 Å (4 O), In at 2.69 Å (5 O), In at 2.91 Å (6 O)", "Bader_charge_e": -0.71}], "from_the_chosen_site_Å": 3.67, "film's_change": {"furthest_move": "O by 1.85 Å", "move_over_0.5_Å": "4 O and 3 In", "bonds_broken": "3 In–O", "bonds_made": "5 In–O"}, "atoms_within_3.5_Å_xyz": "Cl 0.00 0.00 0.00; Zn 1.94 -1.35 -1.10; In -0.22 1.87 1.92; O -2.80 -0.14 0.65; In -1.45 -1.38 2.11; O 1.44 2.46 0.63; Zn 1.55 2.14 -1.32; In -2.56 1.42 -0.77; O 2.86 -0.91 0.55; O 0.37 -2.22 -2.09; O -2.28 -0.23 -2.12; O 2.46 0.47 -2.01; O -1.75 -2.70 0.62; O -1.59 2.85 0.43; In 2.86 0.94 1.45; Zn -0.71 -1.00 -3.11; O -1.09 0.31 3.16; O 0.65 -1.73 2.91", "its_own_atoms'_wavenumbers_cm⁻¹": [218, 209, 133], "formation_energy_eV": {"r²SCAN": -0.75, "HSE06": -0.56, "DD-PBE0": -0.87, "HISS": -1.13, "HSE06, relaxed": -0.6}, "of_which_the_images'_correction_in_r²SCAN_eV": 0.05, "to_add_for_a_free_energy_eV": {"against": "1 bar of Cl₂"}}], "note_on_the_runs": "A run of rough relaxations has up to four, with the time of all and the steps of the longest.", "run_times": ["rough r²SCAN relaxations of a search, in our DFT code, 15 runs (168 to 169 atoms): 63 to 946 s each on 4 vCPUs (AMD EPYC, Intel Xeon).", "relaxations with a learned potential, and not DFT (169 atoms): 7 s on one shared H100.", "r²SCAN relaxation and single point, in our DFT code, 2 runs (168 to 169 atoms): 227 to 260 s each on 8 vCPUs (AMD EPYC).", "single points in HSE06, DD-PBE0, HISS, with the search for lower states, in our DFT code (169 atoms): 41 s on one H100.", "HSE06 relaxation and single point, in our DFT code (169 atoms): 29 s on one H100.", "r²SCAN force constants by finite differences, in our DFT code, 2 runs (168 to 169 atoms): 219 to 394 s each on 8 vCPUs (AMD EPYC).", "the molecule Cl₂ in each method, with its modes, in our DFT code (2 atoms): 154 s on 8 vCPUs (AMD EPYC 9755).", "single points in HSE06, DD-PBE0, HISS, with the search for lower states, in our DFT code (168 atoms): 52 s on one H200.", "HSE06 relaxation and single point, in our DFT code (168 atoms): 20 s on one H200.", "single points in r²SCAN, HSE06, DD-PBE0, HISS, with the search for lower states, in our DFT code (168 atoms): 125 s on one H200.", "single points in HSE06, with the search for lower states, in our DFT code (168 atoms): 38 s on one H200."]}